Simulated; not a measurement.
{"reaction": "AlEt3(NMe3) → AlEt3 + NMe3", "what": "Loss of NMe3 from triethyl(trimethylamine)aluminium as a neutral molecule, in the gas", "ligands": {"Et": "ethyl", "NMe3": "trimethylamine"}, "about": "Each species is calculated as one uncharged molecule in vacuum, in its lowest form found, whatever its form in a real solid, liquid or vapour. Molecules are chosen to fill series, and some have never been made.", "series": ["Loss of L from AlEt3L as a neutral molecule, in the gas", "Loss of NMe3 from Al(NMe3)Z3 as a neutral molecule, in the gas"], "method": {"program": "The DFT code, in Gaussian basis sets, with all electrons and scalar relativity (X2C).", "structures": "Shapes, conformers and spins were searched with the learned potential OrbMol-v2. The lowest few of each spin were then relaxed in PBE0-D3(BJ), which also gave the harmonic vibrations. That used x2c-TZVPPall on C and H, and the energies' basis on other atoms.", "energies": "Single points on those structures, each with a search for lower electronic states, in x2c-TZVPPall (quadruple zeta from K on) with added diffuse functions, and with no counterpoise correction. Open shells are unrestricted, and so is a singlet where that lowers it. Each species has the spin that is lowest in ωB97M-V, which is the main method. ωB97M(2) is a double hybrid.", "CCSD(T)": "On restricted Hartree–Fock orbitals, in x2c-TZVPPall, plus MP2's change on going to x2c-QZVPPall with added diffuse functions. Hf to Hg instead have cc-pwCVTZ-PP and cc-pwCVQZ-PP, with core potentials. The valence is correlated, with any shells just under it, and the rest is frozen. It isn't extrapolated to a complete basis.", "thermal_terms": "An ideal gas at 1 bar, of rigid rotors with PBE0-D3(BJ)'s unscaled harmonic vibrations. The entropy of modes under about 100 cm⁻¹ is damped by Grimme's formula. Only one conformer counts, so entropies and free energies of floppy molecules are rough. All the methods share these terms, and the spin–orbit shift.", "charges_and_bond_orders": "Intrinsic charges and spin populations come from the DFT code's own form of intrinsic atomic orbitals, and bond orders are Wiberg–Mayer indices in similar orbitals.", "spin_orbit_coupling": "Only degenerate radicals' first-order lowering is counted, from their PBE0 orbitals, or for a free atom from the DFT code's built-in PBE atom."}, "check_against_measurements": "On 25 measured binding enthalpies of neutral ligands (mostly CO on transition metals, and amines and ethers on group 13), ωB97M-V is off by a mean of 13 kJ/mol (12%), and misses the marks that were set beforehand. Its changes between like molecules are 52% off, and 23 of the 27 clear ones have the right sign. The other methods' mean errors are PBE0-D3(BJ) 14% (a miss), r²SCAN-D4 17% (a miss), ωB97M(2) 27% (a miss), CCSD(T) 9.9% on 18. CCSD(T)'s leaves out 2 cases with a free Cu atom or opposed spins, withheld by a rule made after this check showed that such values can be far off.", "check_of_the_search": "Of 139 random reactions that were searched again, with 2.5 times the effort and other random starts, 0 of 263 species and 2 of 32 saddles came out over 4 kJ/mol lower. The largest fall in a barrier was 41 kJ/mol (13%). The reaction enthalpies moved by a mean of 0.1 kJ/mol (0.04%). That leaves out 1 whose repeat hadn't ended.", "products_less_reactants": {"enthalpy_at_298_K_kJ_per_mol": {"ωB97M-V": 115.9, "PBE0-D3(BJ)": 110.8, "r²SCAN-D4": 112.9, "ωB97M(2)": 115.3, "CCSD(T)": 119.5}, "agreement": "The 5 values agree on its sign. They span 9 kJ/mol, or 7% of ωB97M-V's.", "its_parts_kJ_per_mol": {"ωB97M-V electronic energy": 125.6, "spin–orbit shift": 0.0, "PBE0-D3(BJ) zero-point energy": -11.4, "heating to 298 K": 1.7}, "PBE0-D3(BJ)_entropy_at_298_K_J_per_mol_K": 185, "ωB97M-V_Gibbs_energy_at_1_bar_kJ_per_mol": {"298 K": 61, "500 K": 24, "700 K": -12}, "D3(BJ)_dispersion's_part_of_PBE0's_value_kJ_per_mol": 29.2}, "the_broken_bond_in_PBE0-D3(BJ)": {"ligand": "NMe3", "distances_Å": {"Al–N": 2.085}, "bond_order": 0.39, "relaxed_force_constant_N_per_m": 101, "ligand's_intrinsic_charge_e": 0.27, "ligand's_Bader_charge_e": 0.01, "electronic_energy_to_part_the_unrelaxed_fragments_kJ_per_mol": 154, "their_relaxation_afterwards_kJ_per_mol": {"the rest": -30, "the ligand": -4}}, "ceilings_on_the_rate": {"method": "A rough ceiling, as no path was searched: the equilibrium constant, times the rate at which the two products would rejoin if every collision of hard spheres 5 Å across did so, and at most kT/h. A barrier to rejoining, a change of spin or the need to line up makes the real rate lower, perhaps by powers of ten. It's the forward rate alone, in the high-pressure limit, so a small molecule at a reactor's pressure can be far slower, and a surface far faster. The rates aren't checked against measurements, and an error of 10 kJ/mol changes one 8-fold at 300 °C. The methods share their entropies, whose error can be tenfold too, and isn't in the spread.", "200 °C": {"log10_of_the_rate_per_s": {"ωB97M-V": 6.6, "PBE0-D3(BJ)": 7.2, "r²SCAN-D4": 6.9, "ωB97M(2)": 6.7, "CCSD(T)": 6.2}, "spread_across_methods_in_powers_of_ten": 1.0, "in_ωB97M-V": {"set_by": "the products' parting", "ΔH_kJ_per_mol": 114, "log10_of_the_prefactor_of_exp(−ΔH/RT)_per_s": 19.2}}, "300 °C": {"log10_of_the_rate_per_s": {"ωB97M-V": 8.8, "PBE0-D3(BJ)": 9.2, "r²SCAN-D4": 9.0, "ωB97M(2)": 8.8, "CCSD(T)": 8.4}, "spread_across_methods_in_powers_of_ten": 0.8, "in_ωB97M-V": {"set_by": "the products' parting", "ΔH_kJ_per_mol": 112, "log10_of_the_prefactor_of_exp(−ΔH/RT)_per_s": 19.0}}, "400 °C": {"log10_of_the_rate_per_s": {"ωB97M-V": 10.2, "PBE0-D3(BJ)": 10.6, "r²SCAN-D4": 10.5, "ωB97M(2)": 10.3, "CCSD(T)": 10.0}, "spread_across_methods_in_powers_of_ten": 0.7, "in_ωB97M-V": {"set_by": "the products' parting", "ΔH_kJ_per_mol": 111, "log10_of_the_prefactor_of_exp(−ΔH/RT)_per_s": 18.8}}}, "species": [{"species": "AlEt3(NMe3)", "name": "triethyl(trimethylamine)aluminium", "formula": "C9H24AlN", "spin": "singlet", "starts_relaxed": {"by the learned potential": 60, "by DFT, until clearly higher": 2}, "in_PBE0-D3(BJ)": {"bonds_to_the_centre": [{"ligand": "Et", "count": 3, "distances_Å": {"Al–C": 1.994}, "bond_order": 0.77, "relaxed_force_constant_N_per_m": 199, "ligand's_intrinsic_charge_e": -0.42}, {"ligand": "NMe3", "count": 1, "distances_Å": {"Al–N": 2.085}, "bond_order": 0.39, "relaxed_force_constant_N_per_m": 101, "ligand's_intrinsic_charge_e": 0.27}], "angles_degrees": {"C–Al–C": [115], "C–Al–N": [103]}, "centre's_charge_e": {"intrinsic": 0.99, "Bader": 2.33}, "dipole_moment_D": 5.28, "highest_filled_level_eV": -6.19, "orbital_gap_eV": 5.75, "zero_point_energy_kJ_per_mol": 833.9, "entropy_at_298_K_J_per_mol_K": 540, "strongest_harmonic_infrared_bands_[cm⁻¹,km/mol]": [[667, 196], [2996, 148], [3021, 214], [3033, 165], [3076, 152]], "atoms_Å": "Al 0.000 0.000 0.000; C -0.595 2.469 -1.463; C -1.268 1.434 -0.557; H -0.208 2.007 -2.375; H -1.270 3.274 -1.772; H 0.257 2.943 -0.967; H -1.679 1.940 0.326; H -2.140 1.023 -1.084; C 2.387 -0.050 -1.700; C 1.073 -0.804 -1.475; H 2.211 1.001 -1.945; H 3.010 -0.061 -0.801; H 2.989 -0.469 -2.513; H 0.495 -0.806 -2.408; H 1.305 -1.859 -1.278; C 1.624 1.773 1.674; C 1.010 0.370 1.678; H 2.306 1.911 0.830; H 2.194 1.996 2.582; H 0.854 2.544 1.582; H 1.808 -0.372 1.814; H 0.371 0.271 2.567; C -1.877 -2.135 -0.650; N -1.271 -1.557 0.553; C -0.496 -2.583 1.259; C -2.319 -1.033 1.434; H -2.567 -2.943 -0.383; H -2.422 -1.360 -1.188; H -1.094 -2.525 -1.298; H -1.139 -3.423 1.544; H -0.052 -2.149 2.153; H 0.301 -2.944 0.612; H -1.860 -0.575 2.310; H -2.989 -1.838 1.757; H -2.892 -0.276 0.903"}}, {"species": "AlEt3", "name": "triethylaluminium", "formula": "C6H15Al", "spin": "singlet", "starts_relaxed": {"by the learned potential": 32, "by DFT, until clearly higher": 3}, "in_PBE0-D3(BJ)": {"bonds_to_the_centre": [{"ligand": "Et", "count": 3, "distances_Å": {"Al–C": 1.967}, "bond_order": 0.82, "relaxed_force_constant_N_per_m": 216, "ligand's_intrinsic_charge_e": -0.37}], "angles_degrees": {"C–Al–C": [120]}, "centre's_charge_e": {"intrinsic": 1.12, "Bader": 2.27}, "dipole_moment_D": 0.02, "highest_filled_level_eV": -6.91, "orbital_gap_eV": 6.44, "zero_point_energy_kJ_per_mol": 506.6, "entropy_at_298_K_J_per_mol_K": 437, "strongest_harmonic_infrared_bands_[cm⁻¹,km/mol]": [[652, 193], [3007, 70], [3030, 155], [3090, 109], [3102, 104]], "atoms_Å": "Al 0.000 0.000 0.000; C 2.726 -1.173 0.277; C 1.542 -1.016 -0.677; H 3.141 -0.205 0.565; H 2.434 -1.675 1.203; H 3.542 -1.755 -0.160; H 1.177 -2.004 -0.990; H 1.870 -0.548 -1.614; C -1.163 1.589 2.236; C 0.007 0.689 1.842; H -1.109 1.916 3.279; H -2.123 1.083 2.108; H -1.203 2.491 1.620; H 0.057 -0.178 2.516; H 0.959 1.208 2.010; C -1.438 -0.164 -2.606; C -1.563 0.302 -1.155; H -1.220 -1.233 -2.669; H -2.350 0.013 -3.183; H -0.625 0.350 -3.125; H -2.421 -0.189 -0.676; H -1.816 1.369 -1.119"}}, {"species": "NMe3", "name": "trimethylamine", "formula": "C3H9N", "smiles": "CN(C)C", "spin": "singlet"}], "run_times": ["search over shapes, conformers and spins, with the learned potential OrbMol-v2, 3 runs (13 to 35 atoms): 18 to 503 s each on 4 vCPUs (AMD EPYC).", "PBE0-D3(BJ) relaxations and vibrations, in the DFT code (35 atoms): 233 s on 16 vCPUs (AMD EPYC).", "single points in four functionals, with PBE0's charges and bond orders, in the DFT code (35 atoms): 246 s on 16 vCPUs (Intel Xeon).", "PBE0-D3(BJ) relaxations and vibrations, in the DFT code (22 atoms): 84 s on 8 vCPUs (AMD EPYC).", "single points in four functionals, with PBE0's charges and bond orders, in the DFT code (22 atoms): 69 s on 8 vCPUs (AMD EPYC).", "PBE0-D3(BJ) relaxations and vibrations, in the DFT code (13 atoms): 19 s on 4 vCPUs (AMD EPYC).", "single points in four functionals, with PBE0's charges and bond orders, in the DFT code (13 atoms): 40 s on 4 vCPUs (AMD EPYC).", "CCSD(T) in a triple-zeta basis, and MP2 in a quadruple-zeta one, in the DFT code (35 atoms): 56 s on one H200.", "CCSD(T) in a triple-zeta basis, and MP2 in a quadruple-zeta one, in the DFT code (22 atoms): 281 s on 16 vCPUs (AMD EPYC).", "CCSD(T) in a triple-zeta basis, and MP2 in a quadruple-zeta one, in the DFT code (13 atoms): 22 s on 8 vCPUs (AMD EPYC).", "PBE0-D3(BJ) single points of the two unrelaxed fragments, in the DFT code (22 atoms): 12 s on 8 vCPUs (AMD EPYC)."]}